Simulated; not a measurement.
{"formula": "KAuS5", "space_group": "Ibam", "property": "surface energy and band edges", "of": {"face": "(1 0 0)", "termination": "4 S, with S at 1.17 Å beneath it as cut"}, "method": {"name": "r²SCAN on a slab, with HSE06 for the band edges that are marked so", "program": "dft", "known_error": "In our tests on ten faces, ionisation energies were on average 0.4 eV off in HSE06 and 0.8 in r²SCAN, and up to 1.1 and 1.7 too low (MgO), and seven faces' affinities 0.3 and 0.4 eV off on average, and up to 0.9 and 1.2; the surface energy is untested."}, "notes": ["The cut breaks 9.4 K–S (3.34 to 3.56 Å) bonds per nm², for the two new faces together.", "The slab is bare and stoichiometric. A learned potential (PET-OMat) chose its cut and starting positions, from which r²SCAN relaxed it, with its middle held. A reconstruction may have been missed.", "The values leave out spin–orbit coupling.", "The remaining notes are on the crystal's structure and ground state.", "The gap in r²SCAN is typically 20 to 30% too narrow, by our tests."], "caution": "Some of these results are doubtful; see the notes after them.", "structure": {"cell": {"a": 8.463, "b": 10.869, "c": 15.601}, "sites": [["K", "4a", 0, 0, 0.25], ["K", "4d", 0.5, 0, 0], ["Au", "8g", 0, 0.3633, 0.25], ["S", "8j", 0.0669, 0.161, 0], ["S", "16k", 0.2006, 0.3608, 0.1493], ["S", "16k", 0.2086, 0.1795, 0.1072]], "relaxed_in": "r²SCAN", "starting_structure": "a measured one from the Crystallography Open Database", "slab": {"atoms": 140, "thickness_A": 21.2, "surface_cell": {"a": 10.87, "b": 15.6, "gamma": 90.0}}}, "values": {"surface_energy_J_per_m2": 0.13, "ionisation_energy_eV": 5.9, "electron_affinity_eV": 3.92, "ionisation_energy_hse06_eV": 6.29, "electron_affinity_hse06_eV": 3.67, "gap_at_face_eV": 1.98, "tensile_surface_stress_averaged_over_directions_N_per_m": 0.1, "outer_atoms_move_out_from_slab_middle_A": {"S": 0.03}}, "ground_state": {"method": "r²SCAN", "program": "dft", "energy_above_hull_meV_per_atom": 0, "magnetic_order": "none"}, "notes_on_the_results": {"notes": ["The face is weakly bound and r²SCAN lacks long-range dispersion forces, so its surface energy may be too low."]}, "run_times": {"this_property": ["The learned potential PET-OMat, first guess at the structure, which DFT may not use (28 atoms): 10 s on 4 vCPUs (Intel Xeon).", "The learned potential PET-OMat, screening and relaxations of candidate slabs, 3 runs (at most 128 atoms): from 89 s (1 face) to 14 min (15 faces) on 16 vCPUs, summing to 18 min.", "r²SCAN relaxation in a fixed cell, 8 runs (4 k-points, cell with vacuum): from 24 s (56 atoms, 5 steps) to 1.8 min (84 atoms, 7 steps) on 16 vCPUs (AMD EPYC), summing to 7.5 min.", "r²SCAN single point, 11 runs (cell with vacuum): from 17 s (56 atoms, 2 k-points) to 56 s (140 atoms, 4 k-points) on 16 vCPUs (AMD EPYC), summing to 5.5 min.", "r²SCAN single point, 4 runs: from 18 s (28 atoms, 16 k-points) to 43 s (56 atoms, 2 k-points, cell with vacuum) on 4 vCPUs (AMD EPYC), summing to 1.8 min.", "r²SCAN single point with band energies, 4 runs (cell with vacuum): from 92 s (84 atoms, 6 k-points, bands at 14 k-points) to 2.7 min (84 atoms, 6 k-points, bands at 17 k-points) on 16 vCPUs (AMD EPYC), summing to 8.6 min.", "r²SCAN single point with band energies, 2 runs (28 atoms, 16 k-points, bands at 1 k-point): 16 s each on 4 vCPUs (AMD EPYC).", "HSE06 single point (28 atoms, 16 k-points): 23 s on 32 vCPUs (AMD EPYC).", "HSE06 single point, 4 runs (cell with vacuum): from 63 s (56 atoms, 2 k-points) to 1.9 min (56 atoms, 4 k-points) on 16 vCPUs (AMD EPYC), summing to 5.9 min.", "Together these used 13 vCPU-hours.", "These runs were for 4 cuts of its faces together."]}}